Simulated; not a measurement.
{"formula": "Au2AlSn", "space_group": "P2_1/m", "property": "Mössbauer parameters", "of": {"nucleus": "197Au"}, "method": {"name": "r²SCAN", "program": "dft", "known_error": "Those of linear gold(I) were 11 to 38% too small, and those of square-planar gold(III) up to 1.9 mm/s off, most of all where the measured one is near zero."}, "notes": ["Spin–orbit coupling is left out, which can move the gradients at and beside Au and Sn. In our tests it moved some heavy elements' by next to nothing, and Bi's in Bi₂Se₃ by over half.", "The line was fitted to shifts from −1.47 to +2.45 mm/s, so one outside that range may be further off."], "values": {"sites": {"Au1": {"isomer_shift_mm_per_s": null, "quadrupole_splitting_mm_per_s": 0.93, "Vzz_1e21_V_per_m2": 8.65, "asymmetry": 0.32, "Vzz_axis": "at 53° to its shortest bond (to Al)"}, "Au2": {"isomer_shift_mm_per_s": null, "quadrupole_splitting_mm_per_s": 0.82, "Vzz_1e21_V_per_m2": 7.18, "asymmetry": 0.68, "Vzz_axis": "at 75° to its shortest bond (to Al)"}}}, "structure": {"cell": {"a": 5.486, "b": 4.177, "c": 7.142, "beta": 108.63}, "sites": [["Au", "2e", 0.1808, 0.25, 0.2546], ["Au", "2e", 0.2035, 0.25, 0.8336], ["Al", "2e", 0.6961, 0.25, 0.9277], ["Sn", "2e", 0.7182, 0.25, 0.4289]], "relaxed_in": "r²SCAN", "starting_structure": "a calculated one from the Alexandria database"}, "ground_state": {"method": "r²SCAN", "program": "dft", "energy_above_hull_meV_per_atom": 58, "magnetic_order": "none"}, "notes_on_the_results": {"notes": ["The parameters are for atoms at rest. Velocities are for the γ ray of 77.3 keV. The splitting has the sign of eQVzz, for the ground level's tabulated quadrupole moment Q of +547 mb (Stone, IAEA, INDC(NDS)-0833, 2021). A site's number counts its element's sites in the structure's order.", "At Au1 the isomer shift comes out as +3.35 mm/s.", "At Au2 the isomer shift comes out as +4.27 mm/s.", "By Löwdin's projections in the DFT code, Au1's d orbitals hold 9.61 electrons, and dxy + dx²−y² − (dxz + dyz)/2 − dz² is −0.02, with z along the axis of Vzz; Au2's d orbitals hold 9.60 electrons, and dxy + dx²−y² − (dxz + dyz)/2 − dz² is −0.02, with z along the axis of Vzz. These counts move charge from anions to cations, so they compare only between sites with like neighbours, and to about 0.03 electron. A positive imbalance makes Vzz more positive, but uneven p orbitals, which aren't counted, often outweigh it.", "The isomer shift is against a source in Pt, from the density at the nucleus by a straight line that is fitted to the measured shifts of 12 sites. It misses those by nearly a fifth of their range, so the shift isn't given as a value."]}, "run_times": {"this_property": ["r²SCAN single point with electric field gradients (8 atoms, 2,496 k-points): 94 s on 16 vCPUs (Intel Xeon).", "r²SCAN single point with electric field gradients on a coarser k-mesh as a check (8 atoms, 1,188 k-points): 97 s on 4 vCPUs (Intel Xeon).", "r²SCAN single point (8 atoms, 560 k-points): 13 s on 16 vCPUs (AMD EPYC).", "Together these used 35 vCPU-minutes."]}}